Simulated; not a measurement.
{"formula": "MoFeIr6", "space_group": "P4/mmm", "property": "magnetic ground state among collinear orders", "method": {"name": "r²SCAN", "program": "dft", "known_error": "On metals of V to Ni other than oxides and halides in our tests, it told rightly whether a magnet has a net moment or is an antiferromagnet in 82 of 96, made strong magnets' net moments 14% too large on average, and gave moments to 13 of 22 that have no magnetic order. Its competing phases and elements may have used any of our builds. Put on one zero, their energies agreed within 0.13 meV per atom in nine of ten, but about one magnetic run in fifty ended in another state."}, "notes": ["The moments are spins alone, and a site's is that within a sphere whose radius is about 0.4 of its atom's shortest bond.", "A label such as Ir3 counts that element's sites, in the structure's order.", "The values with spin–orbit coupling rest on a further run, with no atom moved and the spins started along c. All the others leave it out.", "Plain r²SCAN's moments in the antiferromagnetic metals that we tested were about right where the measured ones are large, but 1 to 2 μB too high where those are about 2 μB or less. Plain r²SCAN also gives moments, small or large, to many metals that have no magnetic order."], "caution": "Some of these results are doubtful; see the notes after them.", "structure": {"cell": {"a": 3.838, "c": 7.681}, "sites": [["Mo", "1a", 0, 0, 0], ["Fe", "1b", 0, 0, 0.5], ["Ir", "1c", 0.5, 0.5, 0], ["Ir", "1d", 0.5, 0.5, 0.5], ["Ir", "4i", 0, 0.5, 0.2479]], "relaxed_in": "r²SCAN", "starting_structure": "a calculated one from the Alexandria database"}, "values": {"magnetic_order": "antiferromagnetic", "kind_of_order_is_decided_in_this_method": true, "net_moment_μB_per_formula_unit": 0.0, "site_moments_μB": {"Mo": [0.08, -0.08], "Fe": [3.4, -3.4], "Ir3": [0.09, -0.09, 0.0]}, "with_spin_orbit": {"sizes_of_spin_moments_μB": {"Fe": 3.38}}, "without_it_on_the_same_k_points": {"sizes_of_spin_moments_μB": {"Fe": 3.4}}, "list_of_orders": [{"order": "the ground state's order (spins opposed in half of the Fe–Fe pairs at 3.84 Å and none at 7.66 Å)", "energy_meV_per_magnetic_atom": -78}, {"order": "spins opposed in half of the Fe–Fe pairs at 3.84 Å and all at 7.66 Å", "energy_meV_per_magnetic_atom": -62}, {"order": "spins opposed in none of the Fe–Fe pairs at 3.84 Å and all at 7.66 Å", "energy_meV_per_magnetic_atom": -22}, {"order": "spins opposed in all of the Fe–Fe pairs at 3.84 Å and none at 7.66 Å", "energy_meV_per_magnetic_atom": -15.8}, {"order": "parallel spins", "energy_meV_per_magnetic_atom": 0}]}, "ground_state": {"method": "r²SCAN", "program": "dft", "energy_above_hull_meV_per_atom": 0}, "notes_on_the_results": {"notes": ["By their coarse meshes of k-points, the list's energies can be several meV off.", "Spins are opposed in half of the Fe–Fe pairs at 3.84 Å and in all at 5.43 Å. The spins form alternating (100) layers, 3.8 Å apart.", "This is the lowest state found from seven collinear starts. The list's distances and energies, per Fe, are from rougher runs with fewer k-points, on the structure relaxed from parallel spins. With the two compared states relaxed and with the full k-points, this state lies 78 meV per Fe below parallel spins. The list leaves out further states, from +0.6 up."]}}